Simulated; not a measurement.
{"property": "how strain changes a point defect's energies", "host": "θ-phase CuAl2", "formula": "CuAl2", "defect": "Cd on a site of Al", "symbol": "Cd_Al", "method": "Plane-wave PAW DFT, in a supercell of 96 sites with 6×6×6 k-points, Methfessel–Paxton smearing of 0.2 eV and the defect's own symmetry, at 0 K and without vibrations, dispersion or spin–orbit coupling. It started on that site and was rattled and relaxed, and no other site was searched. PBEsol relaxed the atoms to 0.005 eV/Å without strain, and to 0.01 at each strain of the series. r²SCAN and RPBE each moved the atoms again, without strain. Each method has its own lattice and elastic constants, and its cutoff's middle is 390 eV in PBEsol, 450 eV in r²SCAN and 390 eV in RPBE. Each relaxed cell was searched for lower electronic states of that symmetry. A strained one starts from the unstrained structure and magnetic order, so another form may come lower under strain. Dipoles come from the stress less the perfect supercell's, averaged over the defect's own symmetry.", "known_error": "On about 4×4×4 k-points the main method (PBEsol, or RPBE in Fe, Co and Ni) missed 63 measured volumes of solutes and vacancies in elemental metals by just over 25% of their mean size on average, with every clear sign right, which narrowly fails a mark that was set beforehand. It was worst in iron and for both vacancies that were checked, whose contractions came out about twice the measured ones. No compound was checked. The series' departures from straight lines depend on the k-mesh, and are unsure.", "definitions": "Strain and stress are positive in tension. The conventional cell's a lies along x and its b in the plane of x and y, and tensors are listed as xx, yy, zz, yz, xz and xy. The elastic dipole is minus the formation energy's slope in the strain, with the atoms' chemical potentials fixed. The relaxation volume is that energy's slope in the pressure, where 1 Å³ is 6.24 meV/GPa. It's the crystal's change of volume at a fixed number of sites. An atom's listed neighbours are only its nearest, and may leave out bonds that are over about a tenth longer. Under biaxial strain the crystal is a film on the named plane with a free face, and under uniaxial stress a bar along the named direction with free sides, both by linear elasticity.", "notes": ["In this host the slopes under biaxial strain or uniaxial stress may depend on the k-mesh. In three of eight repeats on a finer k-mesh in non-cubic metals, a single defect's slope under biaxial strain or uniaxial stress moved by 12 to 17%, while its volume held."], "host_crystal": {"space_group": "I4/mcm", "a_b_c_Å": {"PBEsol": [5.999, 5.999, 4.818], "r²SCAN": [6.001, 6.001, 4.8], "RPBE": [6.107, 6.107, 4.913]}, "volume_per_atom_Å3": {"PBEsol": 14.45, "r²SCAN": 14.4, "RPBE": 15.27}, "bulk_modulus_GPa": {"PBEsol": 109, "r²SCAN": 114, "RPBE": 94}, "elastic_constants_in_PBEsol_GPa": {"C11": 186, "C12": 78, "C13": 65, "C33": 194, "C44": 33, "C66": 54}}, "structure_in_PBEsol": {"point_group_within_0.04_Å": "mm2", "in_words": "One Cd has 4 Cu at 2.65 Å, 1 Al at 2.77 Å and 2 Al at 2.93 Å, and lies on a site of Al, which in the perfect crystal has 5 neighbours at a mean 2.59 Å.", "nearest_atoms_Å": ["Cd 0.00 0.00 0.00", "Cu -0.93 2.17 1.22", "Cu -0.93 2.17 -1.22", "Cu 2.17 -0.93 -1.22", "Cu 2.17 -0.93 1.22", "Al -1.96 -1.96 0.00", "Al 1.16 1.16 2.42", "Al 1.16 1.16 -2.42"]}, "Bader_charges_and_volumes_in_PBEsol": "Cd -0.24 e and 19.1 Å³; the perfect host's Al +0.90 e and 11.9 Å³; the perfect host's Cu -1.81 e and 19.5 Å³", "elastic_dipole_eV": {"PBEsol": [4.1, 4.1, 2.3, 0.0, 0.0, -0.8], "r²SCAN": [4.8, 4.8, 2.9, 0.0, 0.0, -0.7], "RPBE": [4.5, 4.5, 3.1, 0.0, 0.0, -0.7]}, "relaxation_volume_Å3": {"PBEsol": 5.1, "r²SCAN": 5.8, "RPBE": 6.8}, "slopes_of_the_formation_energy": {"meV_per_%_of_biaxial_strain": {"(0 0 1)": {"PBEsol": -66, "r²SCAN": -76, "RPBE": -70}}, "meV_per_%_of_strain_under_uniaxial_stress": {"[1 0 0]": {"PBEsol": -22, "r²SCAN": -24, "RPBE": -22}}}, "agreement_of_the_methods": "Each of the defect's volumes and slopes has 3 methods. Of the 3 that aren't close to zero, they agree on every sign, and their range is a median 13% of the largest size.", "series_in_PBEsol": {"hydrostatic_pressure": {"volume_change_%": [-1.5, 0.0, 1.5], "pressure_GPa": [1.69, 0.0, -1.58], "defect": {"change_in_formation_energy_meV": [53, 0, -51], "mean_distance_from_Cd_to_its_4_nearest_Cu_Å": [2.641, 2.653, 2.667]}}, "biaxial_strain_on_(0 0 1)": {"strain_%": [-2.0, -1.0, 0.0, 1.0, 2.0], "stress_GPa": [-4.53, -2.26, 0.0, 2.13, 4.16], "volume_change_per_unit_strain": 1.33, "defect": {"change_in_formation_energy_meV": [128, 65, 0, -67, -136], "mean_distance_from_Cd_to_its_4_nearest_Cu_Å": [2.615, 2.634, 2.653, 2.673, 2.693]}}, "uniaxial_stress_along_[1 0 0]": {"strain_%": [-1.0, 0.0, 1.0], "stress_GPa": [-1.43, 0.0, 1.45], "volume_change_per_unit_strain": 0.44, "defect": {"change_in_formation_energy_meV": [21, 0, -23], "mean_distance_from_Cd_to_its_4_nearest_Cu_Å": [2.647, 2.653, 2.66]}}}, "run_times": ["PBEsol relaxation, in the DFT code (96 atoms): 28 s on 32 vCPUs (AMD EPYC 9755).", "PBEsol relaxation and search for lower states of the perfect supercell, in the DFT code (96 atoms): 37 s on 32 vCPUs (AMD EPYC).", "PBEsol relaxation and search for lower states, in the DFT code (96 atoms): 210 s on 32 vCPUs (Intel Xeon).", "PBEsol relaxations and searches for lower states under strain of the perfect supercell, in the DFT code, 3 runs (96 atoms): 70 to 139 s each on 32 vCPUs (AMD EPYC).", "PBEsol relaxations and searches for lower states under strain, in the DFT code, 3 runs (96 atoms): 452 to 1,006 s each on 32 vCPUs (AMD EPYC 9755, Intel Xeon).", "r²SCAN relaxation and search for lower states of the perfect supercell, in the DFT code (96 atoms): 51 s on 32 vCPUs (AMD EPYC).", "r²SCAN relaxation and search for lower states, in the DFT code (96 atoms): 896 s on 32 vCPUs (Intel Xeon).", "RPBE relaxation and search for lower states of the perfect supercell, in the DFT code (96 atoms): 33 s on 32 vCPUs (AMD EPYC).", "RPBE relaxation and search for lower states, in the DFT code (96 atoms): 267 s on 32 vCPUs (AMD EPYC)."]}